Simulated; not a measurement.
{"formula": "ScPt9Sn2", "space_group": "P4/mmm", "property": "electric field gradients and quadrupole couplings", "method": {"name": "r²SCAN", "program": "dft", "known_error": "These runs use's own PAW data, which differ from the ground state's."}, "notes": ["The gradients are for atoms at rest. Vzz is the tensor's principal value of largest size. A coupling is the size of eQVzz/h, for the isotope's tabulated quadrupole moment Q (Stone, IAEA, INDC(NDS)-0833, 2021). A site's number counts its element's sites in the structure's order.", "Spin–orbit coupling is left out, which can move the gradients at and beside Pt and Sn. In our tests it moved some heavy elements' by next to nothing, and Bi's in Bi₂Se₃ by over half."], "caution": "Some of these results are doubtful; see the notes after them.", "structure": {"cell": {"a": 4.004, "c": 12.062}, "sites": [["Sc", "1a", 0, 0, 0], ["Pt", "1c", 0.5, 0.5, 0], ["Pt", "2e", 0, 0.5, 0.5], ["Pt", "2h", 0.5, 0.5, 0.3329], ["Pt", "4i", 0, 0.5, 0.163], ["Sn", "2g", 0, 0, 0.3305]], "relaxed_in": "r²SCAN", "starting_structure": "a calculated one from the Alexandria database"}, "values": {"sites": {"Sc": {"Vzz_1e21_V_per_m2": 0.07, "asymmetry": 0.0, "isotope": "45Sc", "quadrupole_coupling_size_MHz": 0.384, "highest_NQR_line_MHz": 0.082}, "Pt1": {"Vzz_1e21_V_per_m2": -7.81, "asymmetry": 0.0, "Vzz_axis": "along c"}, "Pt2": {"Vzz_1e21_V_per_m2": -16.3, "asymmetry": 0.04, "Vzz_axis": "at right angles to c"}, "Pt3": {"Vzz_1e21_V_per_m2": -16.0, "asymmetry": 0.0, "Vzz_axis": "along c"}, "Pt4": {"Vzz_1e21_V_per_m2": -12.0, "asymmetry": 0.01, "Vzz_axis": "at right angles to c"}, "Sn": {"Vzz_1e21_V_per_m2": 1.13, "asymmetry": 0.0}}}, "ground_state": {"method": "r²SCAN", "program": "dft", "energy_above_hull_meV_per_atom": 1, "magnetic_order": "none"}, "notes_on_the_results": {"notes": ["By Löwdin's projections in the DFT code, Pt2's d orbitals hold 9.06 electrons, and dxy + dx²−y² − (dxz + dyz)/2 − dz² is +0.02, with z along the axis of Vzz; Pt3's d orbitals hold 9.07 electrons, and dxy + dx²−y² − (dxz + dyz)/2 − dz² is +0.02, with z along the axis of Vzz; Pt4's d orbitals hold 9.02 electrons, and dxy + dx²−y² − (dxz + dyz)/2 − dz² is +0.05, with z along the axis of Vzz. These counts move charge from anions to cations, so they compare only between sites with like neighbours, and to about 0.03 electron. A positive imbalance makes Vzz more positive, but uneven p orbitals, which aren't counted, often outweigh it.", "The gradient at Pt1, Pt2, Pt3 and Pt4 is what is left of large parts that cancel.", "At Sc and Sn, a coarser mesh of k-points may change the gradient by up to a quarter, or by 0.04 × 10²¹ V/m² where it is small.", "We haven't compared a gradient at Pt1, Pt2, Pt3 and Pt4 with measurement, so the known error doesn't cover it."]}, "run_times": {"this_property": ["r²SCAN single point with electric field gradients (12 atoms, 968 k-points): 39 s on 4 vCPUs (Intel Xeon).", "r²SCAN single point with electric field gradients on a coarser k-mesh as a check (12 atoms, 432 k-points): 49 s on 4 vCPUs (Intel Xeon).", "r²SCAN single point (12 atoms, 432 k-points): 42 s on 4 vCPUs (AMD EPYC).", "Together these used 8.7 vCPU-minutes."]}}